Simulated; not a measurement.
{"formula": "SiSe", "space_group": "C2", "property": "phonon spectrum", "method": {"name": "harmonic phonons by finite displacements in r²SCAN+rVV10", "program": "Our DFT code for the forces and phonopy 4.13 for the interpolation, with our own scripts for the force constants and sums", "known_error": "In our tests of r²SCAN, 11 of 136 crystals with a measured structure had an imaginary mode, and in 7 crystals whose lowest mode was at 20i to 73i cm⁻¹, VASP's lay within 9 cm⁻¹ of it."}, "notes": ["The force constants are from frozen waves at 6 distinct wavevectors, on a superlattice that is at least 7 Å across. The softest waves were calculated again with more k-points.", "The electrons are smeared by 0.15 eV, which weakens any anomaly that comes from the Fermi surface.", "The zone's boundary is listed only where a wave doubles the cell.", "In a metal an imaginary mode can depend on the functional: in our test on a compound without moments, one of about 70i cm⁻¹ in r²SCAN was a real 75 in PBEsol.", "The k-points can move a metal's low modes far: in our tests a denser mesh raised one by half in one metal, and made a large imaginary one real in another.", "The dispersion's lines are in the reciprocal axes of the conventional cell, and run from Γ up to the wave that doubles the primitive cell. A point with * is interpolated, which is least sure for the lowest branches, and can make a real mode imaginary. On a superlattice under 10 Å across, a low mode with * can be off by half or more, as one was in our test of HfVGe.", "A negative frequency is an imaginary one.", "Wavevectors q are in the reciprocal axes of the conventional cell.", "The remaining notes are on the crystal's structure and ground state.", "The crystal's structure is within 0.1 Å of space group C2/m."], "caution": "Some of these results are doubtful; see the notes after them.", "structure": {"cell": {"a": 8.399, "b": 3.98, "c": 6.714, "beta": 110.86}, "sites": [["Si", "4c", 0.1737, 0, 0.4998], ["Se", "4c", 0.0811, 0.9877, 0.7845]], "relaxed_in": "r²SCAN+rVV10", "starting_structure": "a calculated one from the Alexandria database"}, "values": {"has_imaginary_modes": true, "most_imaginary_frequency_cm-1": -22, "most_imaginary_at": "q = (1, 0, 0)", "highest_frequency_cm-1": 522, "optical_frequencies_at_gamma_cm-1": [37, 53, 151, 218, 317, 355, 421, 506, 518], "frequencies_at_zone_boundary_cm-1": {"q = (1, 0, 0)": [-22, -12, 24, 66, 123, 153, 172, 365, 389, 460, 484, 522], "q = (1, 0, 1/2)": [15, 16, 30, 56, 122, 154, 172, 365, 391, 458, 484, 519], "q = (0, 0, 1/2)": [15, 39, 40, 45, 51, 147, 216, 317, 355, 426, 501, 519], "q = (1/2, 1/2, 0)": [65, 66, 80, 114, 116, 188, 280, 336, 358, 425, 460, 466], "q = (1/2, 1/2, 1/2)": [67, 71, 87, 111, 115, 184, 279, 327, 358, 426, 459, 468]}, "dispersion_cm-1": {"(ζ, 0, 0)": {"ζ = 0": [0, 0, 0, 37, 53, 151, 218, 317, 355, 421, 506, 518], "ζ = 1/4*": [-13, 23, 28, 54, 60, 145, 212, 328, 356, 427, 503, 519], "ζ = 1/2*": [-19, 3, 38, 65, 100, 133, 198, 352, 360, 441, 497, 520], "ζ = 3/4*": [-20, -16, 34, 66, 122, 137, 183, 363, 378, 455, 489, 522], "ζ = 1": [-22, -12, 24, 66, 123, 153, 172, 365, 389, 460, 484, 522]}, "(0, ζ, 0)": {"ζ = 0": [0, 0, 0, 37, 53, 151, 218, 317, 355, 421, 506, 518], "ζ = 1/4*": [24, 42, 63, 80, 137, 183, 224, 305, 355, 419, 484, 501], "ζ = 1/2*": [67, 83, 91, 105, 107, 187, 291, 325, 358, 425, 454, 472], "ζ = 3/4*": [47, 57, 87, 112, 136, 174, 197, 362, 370, 447, 459, 507], "ζ = 1": [-22, -12, 24, 66, 123, 153, 172, 365, 389, 460, 484, 522]}, "(0, 0, ζ)": {"ζ = 0": [0, 0, 0, 37, 53, 151, 218, 317, 355, 421, 506, 518], "ζ = 1/8*": [5, 15, 17, 38, 53, 150, 218, 317, 355, 422, 505, 518], "ζ = 1/4*": [10, 28, 31, 38, 52, 149, 217, 317, 355, 423, 503, 518], "ζ = 3/8*": [14, 37, 39, 41, 51, 147, 216, 317, 355, 425, 502, 519], "ζ = 1/2": [15, 39, 40, 45, 51, 147, 216, 317, 355, 426, 501, 519]}}, "density_of_states": {"bin_width_cm-1": 40, "percent_of_modes": [6, 17, 14, 7, 7, 3, 2, 3, 10, 4, 6, 9, 10, 0], "percent_imaginary": 0.6}, "mean_frequency_cm-1": null, "zero_point_energy_meV_per_atom": null, "vibrational_entropy_J_per_K_mol_atoms": null, "isochoric_heat_capacity_J_per_K_mol_atoms": null}, "ground_state": {"method": "r²SCAN+rVV10", "program": "our DFT code", "energy_above_hull_meV_per_atom": 99, "magnetic_order": "none"}, "notes_on_the_results": {"notes": ["There are imaginary modes at 1 of the 6 wavevectors that were calculated. The lowest calculated mode is 22i cm⁻¹ at the zone-boundary point q = (1, 0, 0). It has 93% of its kinetic energy on Si, and moves the atoms mostly along b. Si moves furthest. So the crystal, as calculated, would probably distort at 0 K, unless zero-point motion prevents it. Heat can make such a structure stable, which harmonic phonons can't show.", "The sums over the modes don't count as values, since they need every mode to be real. With every imaginary mode, which is 0.6% of all, taken as a real one of the same size, the sums over the zone give a mean frequency of 239 cm⁻¹, a zero-point energy of 44.5 meV per atom, and at 298 K an entropy of 31.9 and a heat capacity of 21.5 J/(K·mol of atoms). The lowest gap in the spectrum runs from 391 to 419 cm⁻¹.", "It's calculated as a metal, without LO–TO splitting, so if the real crystal has a gap, the top of each band of modes may be too low.", "The remaining notes are on the crystal's structure and ground state.", "The crystal's relaxation began in space group P1 with 4 atoms in the primitive cell, and ended within 0.03 Å of the higher symmetry of space group C2.", "The ground state's bands, in r²SCAN+rVV10, touch or overlap only slightly, and that functional can close a real gap."]}, "run_times": {"this_property": ["Our DFT code, r²SCAN+rVV10 single point, 74 runs: from 15 s (4 atoms, 1,536 k-points) to 3.2 min (8 atoms, 1,820 k-points) on 16 vCPUs, summing to 51 min.", "phonopy, phonon spectrum and thermal properties from given force constants (4 atoms): 1 s on 4 vCPUs (Intel Xeon).", "phonopy, phonon density of states from given force constants (4 atoms): 1 s on 4 vCPUs (Intel Xeon).", "phonopy, phonon dispersion from given force constants (4 atoms): 1 s on 4 vCPUs (Intel Xeon).", "Together these used 14 vCPU-hours."]}}